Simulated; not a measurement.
{"fragment": "CHCHCHCHC", "formula": "C5H4", "face": "Rh(111)", "about": "Part of a network of reactions for the thermal atomic layer deposition of Rh on itself. The slab was cut from the crystal at rev-vdW-DF2's lattice (a = 3.811 Å), and is 6.6 Å thick, with its lowest 50% of atoms held. In rev-vdW-DF2's tests of this slab with Cl, CO and an adatom, a finer k-mesh than the energies' moved an energy of adsorption by up to 0.01 eV (0.6%), a wider cell (where the site was the same) by 0.04 eV (2.1%), and more held layers by 0.06 eV (3.0%), where the percentages are of those energies' mean size. The clean slab has no moment in rev-vdW-DF2, but r²SCAN+rVV10 has a magnetic state that is 3 meV an atom lower, which isn't used.", "method": "Plane-wave PAW DFT. rev-vdW-DF2 made the structures and vibrations, from starts that learned potentials proposed, and r²SCAN+rVV10, optB88-vdW and RPBE are single points on those structures. optB88-vdW is close kin to rev-vdW-DF2, so their agreement shows little, and RPBE has no dispersion, so it binds large fragments too weakly. A star marks what is adsorbed. Each fragment is alone in its cell on a clean face, where a film that grows is crowded and rough. Energies are electronic, with no zero-point energy unless they say so. The slab is Rh64, with its lowest 32 atoms held, in a cell of 1.01 nm² by 22.5 Å, with a dipole correction. Its k-mesh is 2×2 shifted for structures and 3×3 shifted for energies, which are extrapolated from a Gaussian smearing of 0.2 eV. Each energy had a search for lower electronic states. rev-vdW-DF2's also tested for a magnet, and the other methods have spin only where it found one. Free molecules and solids were relaxed in rev-vdW-DF2 too, in cells and meshes of their own, and each method has one cutoff for them and the slab. Atoms count as bonded within 1.22 times the sum of their covalent radii plus 0.1 Å, and hollows of different stacking aren't told apart. Wavenumbers are with the slab held still, so by the reduced mass the stretch of a bond to one of its atoms is too low, by up to about half where that atom is much the lighter.", "search": "The learned potential PET-MAD relaxed 64 starts, which were made by docking it at random sites. It then tried 32 changes to the lowest. Another learned potential relaxed 96 more starts. DFT relaxed 4 of the proposed structures.", "known_errors": ["Against 9 binding energies of H, O and small molecules on Ru, Rh and Ir, derived from measurements, the mean absolute error was 0.33 eV (29% of the mean size) in rev-vdW-DF2, 0.49 (43%) in r²SCAN+rVV10, 0.33 (29%) in optB88-vdW and 0.29 (25%) in RPBE. In rev-vdW-DF2, all of them were too strong. RPBE's error is mostly that of NH₃ and two alkanes, which it binds too weakly or not at all. In rev-vdW-DF2, 7 differences between them of over 0.2 eV (0.61 on average) were 25% off, and 100% had the right sign. So rev-vdW-DF2 missed our pass mark (0.2 eV and 25%, with differences under 50% off and 85% right in sign). Trends between faces are barely tested. No measured case had a halogen, a precursor or a large ligand, or was on Mo or a compound.", "A random 75 early fragments were searched again, about three times as hard and from another seed. In rev-vdW-DF2 that found a state over 0.1 eV lower (3% of a mean formation energy) in 6 of them, by at most 0.8 eV. The larger ones among them had had about 50 to 65 starts on PET-MAD, where later ones have 112."], "first_starts_that_became_something_else_on_PET-MAD": {"cyclo[CCHCHCHCH]*": 2, "cyclo[CCH(CHCH)CH]*": 1, "CCHCHCHC* + H*": 1}, "formation_energy_eV": {"reaction": "5 CH4(g) → CHCHCHCHC* + 8 H2(g)", "rev-vdW-DF2": 4.23, "r²SCAN+rVV10": 4.64, "optB88-vdW": 4.39, "RPBE": 6.16, "range": "1.93 eV, 40% of their mean size (0.41 eV without RPBE)", "signs": "agree"}, "in_rev-vdW-DF2": {"bonded": "C to 3 Rh; C to 1 Rh (×3); C to 2 Rh", "bonds_to_the_slab_Å": {"C1–Rh(s)": [1.97, 1.97, 2.05], "C2–Rh(s)": [2.17], "C4–Rh(s)": [2.28], "C6–Rh(s)": [2.17], "C8–Rh(s)": [2.04, 2.05]}, "own_bonds_Å": {"C1–C2": 1.43, "C2–H3": 1.09, "C2–C4": 1.46, "C4–H5": 1.09, "C4–C6": 1.43, "C6–H7": 1.1, "C6–C8": 1.46, "C8–H9": 1.1}, "bader_charge_e": -0.48, "bader_charges_e": {"C1": -0.33, "C2": -0.06, "H3": 0.07, "C4": -0.06, "H5": 0.05, "C6": -0.06, "H7": 0.06, "C8": -0.21, "H9": 0.06}, "work_function_eV": {"clean": 5.43, "with_it": 4.69}, "d_band_centre_of_the_bonded_atoms_when_clean_eV": -1.77, "largest_move_of_a_slab_atom_Å": 0.23, "wavenumbers_cm-1": "162 215 291 316 402 437 486 509 550 558 665 772 776 802 894 915 1001 1076 1146 1158 1308 1337 1380 2946 3007 3039 3064", "poses_and_their_eV_above_it_on_the_structures_mesh": [["C to 3 Rh; C to 1 Rh (×3); C to 2 Rh", 0.0], ["C to 3 Rh; C to 1 Rh (×3); C to 2 Rh", 0.05], ["C to 3 Rh (×2); C to 1 Rh (×2); H to 1 Rh", 0.23], ["C to 3 Rh (×2); C to 1 Rh (×3)", 0.25]], "structure_Å": "C1 0.00 0.00 1.27; C2 -0.82 -0.83 2.10; H3 -1.60 -0.41 2.73; C4 -0.48 -2.24 2.28; H5 -1.20 -2.83 2.84; C6 0.84 -2.77 2.16; H7 1.05 -3.70 2.72; C8 1.99 -2.02 1.67; H9 2.76 -1.70 2.38; Rh(s) -0.01 1.60 0.14; Rh(s) 1.43 -0.75 0.14; Rh(s) -1.42 -0.75 0.01; Rh(s) -0.06 -3.11 0.22; Rh(s) 2.72 -3.07 0.08"}, "run_times": ["a search for a fragment's poses with the learned potential PET-MAD (73 atoms): 223 s on 16 vCPUs (AMD EPYC).", "relaxations with a learned potential, and not DFT (73 atoms): 17 s on one shared H100.", "rev-vdW-DF2 relaxation of a slab, 5 runs (64 to 73 atoms): 27 to 76 s each on 16 vCPUs (AMD EPYC).", "rev-vdW-DF2 single point on a slab, with a search for lower electronic states, 3 runs (64 to 73 atoms): 21 to 254 s each on 16 vCPUs (AMD EPYC).", "r²SCAN+rVV10 single point on a slab, with a search for lower electronic states, 2 runs (64 to 73 atoms): 103 to 214 s each on 16 vCPUs (AMD EPYC).", "optB88-vdW single point on a slab, with a search for lower electronic states, 2 runs (64 to 73 atoms): 43 to 45 s each on 16 vCPUs (AMD EPYC).", "RPBE single point on a slab, with a search for lower electronic states, 2 runs (64 to 73 atoms): 26 to 29 s each on 16 vCPUs (AMD EPYC).", "rev-vdW-DF2 force constants of an adsorbate by finite differences in the DFT code, 2 runs (73 atoms): 272 to 427 s each on 16 vCPUs (AMD EPYC)."]}